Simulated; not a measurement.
{"material": "Ba₀.₅Pb₀.₅TiO₃/SrSnO₃ on SrSnO₃(001)", "family": "junctions of perovskite oxides", "design": {"substrate": "SrSnO3", "face": "001", "first": "Ba0.5Pb0.5TiO3", "second": "SrSnO3"}, "junction": "Ba₀.₅Pb₀.₅TiO₃/SrSnO₃ on SrSnO₃(001)", "structure": "perovskite", "substrate": "SrSnO₃", "face": "(001)", "method": {"program": "dft", "version": "0.2.0 for most permittivities and relaxations of superlattices", "settings": "PAW at 520 eV. Each layer is relaxed in r²SCAN as a strained bulk crystal. Its band edges are those of a dielectric-dependent hybrid, which is PBE0 with its share of exact exchange set once to the inverse of the layer's electronic permittivity in r²SCAN. r²SCAN adds the shifts from a finer k-mesh and from spin–orbit coupling. The potentials at the atoms of an r²SCAN superlattice line up the two layers, whose middles are held while the interfaces relax, and the barriers are the mean of its two interfaces'."}, "check_against_measurements": {"summary": "The barrier for holes was compared with five measured junctions (Schafranek et al., 2011; Treske et al., 2015; Baniecki et al., 2017; Kim et al., 2019; Hoffmann et al., 2026), which are too few for a verdict. Two of the five are photoemission values that their authors think 0.3 and 0.4 eV too small, and two more junctions were left out since laboratories disagree. Its mean error was 0.58 eV in a value, more than the measured values' mean size of 0.34 eV, and 0.43 eV in a change between two junctions, which beats predicting no change (0.73 eV) only through one of the five. Two barriers calculated as 1.1 eV were measured as 0.16 and 0.30 eV, and one calculated as −0.54 eV as 0.15 eV. HSE06, which hadn't been chosen beforehand, did better on the same five, with 0.37 eV in a value and 0.16 eV in a change. The barrier for electrons did worse than predicting no change, with a mean error of 1.2 eV on six junctions, whose values were derived from valence offsets and gaps, or from tunnelling fits that their authors call underestimates (Kim et al., 2017 and 2019; Cho et al., 2021). Alloys and the gaps are unchecked.", "properties": {"barrier for holes": {"bar": "missed, with too few cases, an error in a change of 0.43 eV, against a bar of 0.35 and 0.73 for predicting no change, and an error in a value of 0.58 eV, against a bar of 0.17", "least_change_taken_as_resolved": "0.75 eV"}}, "failed": {"barrier for electrons": "an error in a change of 0.83 eV, against a bar of 0.13 and 0.27 for predicting no change"}}, "warnings": "An alloy is one small ordered cell, the interfaces are undoped, and the atoms don't vibrate. Whether a layer could be grown, or would relax its strain, separate or take another structure, is untested. Each bulk layer keeps a centre of inversion, so a ferroelectric is calculated unpolarised. The superlattice's free planes can polarise. In five junctions with a titanate, barring their moves in the plane changed the r²SCAN line-up by up to 0.05 eV. Relaxed in the DFT code's r²SCAN, eleven alloys' lattice constants lay from 0.1% below to 0.8% above the interpolated ones, so an alloy's strains can be out by that much. Two B cations in equal amounts are in rock-salt order, whose gap may be far from a random alloy's. The layers share an AO plane at one interface and a BO₂ plane at the other, and the barriers are the mean of the two. Those planes leave no charge even where the cations' valences differ, so any electron gas is left out.", "definitions": "The barrier for electrons is the second layer's conduction edge less the first's, and that for holes is the first's valence edge less the second's. Of the four methods, the last is the result, and the only one that the check against measurements speaks of. The substrate only sets the lattice in the plane. Strain is positive under tension, against a lattice that in an alloy is interpolated linearly between calculated ones.", "barriers_from_the_first_layer_into_the_second_eV": {"r²SCAN": {"electrons": 0.18, "holes": 0.536}, "HSE06": {"electrons": -0.106, "holes": 0.911}, "dielectric-dependent hybrid": {"electrons": 0.203, "holes": 1.405}, "that hybrid with spin–orbit coupling": {"electrons": 0.226, "holes": 1.415}}, "calculated_alignment": "straddling (type I)", "layers": [{"material": "Ba₀.₅Pb₀.₅TiO₃", "is_an_ordered_model_of_an_alloy": true, "strains_along_the_cell_vectors_in_the_plane_percent": [2.09, 2.09], "principal_strains_in_the_plane_percent": [2.09, 2.09], "strain_along_the_growth_percent": -1.47, "mean_bonds_A": {"Ti–O": 2.0}, "mean_B_O_B_angles_degrees": {"in the plane": 179.3, "across the plane": 180.0}, "electronic_permittivity_r2scan": 6.77, "share_of_exact_exchange": 0.148, "orbitals_of_the_edges_r2scan": {"valence": {"O 2p": 0.763, "Pb 6s": 0.236}, "conduction": {"Ti 3d": 0.998}}, "gap_eV": {"r²SCAN": 1.914, "HSE06": 2.738, "dielectric-dependent hybrid": 2.668, "that hybrid with spin–orbit coupling": 2.64}, "structure_before_relaxing_A": {"symbols": ["O", "O", "O", "O", "O", "O", "O", "O", "O", "O", "O", "O", "Ti", "Ti", "Ti", "Ti", "Ba", "Pb", "Ba", "Pb"], "cell": [[5.723, 0.0, 0.0], [0.0, 5.723, 0.0], [0.0, 0.0, 7.831339]], "positions": [[1.287675, 1.573825, -0.195761], [4.149175, 1.287675, 0.195761], [1.573825, 4.435325, -0.195761], [4.435325, 4.149175, 0.195761], [0.286183, 0.0, 1.957835], [2.575317, 2.8615, 1.957835], [1.287675, 1.573825, 4.11143], [4.149175, 1.287675, 3.719909], [1.573825, 4.435325, 4.11143], [4.435325, 4.149175, 3.719909], [-0.286183, 0.0, 5.873504], [3.147683, 2.8615, 5.873504], [0.0, 0.0, 0.0], [2.8615, 2.8615, 0.0], [0.0, 0.0, 3.91567], [2.8615, 2.8615, 3.91567], [2.8615, 0.0, 1.957835], [0.0, 2.8615, 1.957835], [2.8615, 0.0, 5.873504], [0.0, 2.8615, 5.873504]]}, "structure_after_relaxing_A": {"symbols": ["O", "O", "O", "O", "O", "O", "O", "O", "O", "O", "O", "O", "Ti", "Ti", "Ti", "Ti", "Ba", "Pb", "Ba", "Pb"], "cell": [[5.723, 0.0, 0.0], [0.0, 5.723, 0.0], [0.0, 0.0, 7.81224]], "positions": [[1.421838, 1.439664, 7.81194], [4.301187, 1.439686, 0.000356], [1.421813, 4.283314, 7.811884], [4.301162, 4.283336, 0.0003], [0.000381, -7.1e-05, 1.95306], [2.8611, 2.861533, 1.95306], [1.421838, 1.439664, 3.90642], [4.301187, 1.439686, 3.905764], [1.421813, 4.283314, 3.906476], [4.301162, 4.283336, 3.90582], [5.722619, 7.1e-05, 5.85918], [2.8619, 2.861467, 5.85918], [-0.0, -0.0, 0.0], [2.8615, 2.8615, 0.0], [-0.0, -0.0, 3.90612], [2.8615, 2.8615, 3.90612], [2.861426, 1.9e-05, 1.95306], [-0.000311, 2.86156, 1.95306], [2.861574, -1.9e-05, 5.85918], [0.000311, 2.86144, 5.85918]]}}, {"material": "SrSnO₃", "is_an_ordered_model_of_an_alloy": false, "strains_along_the_cell_vectors_in_the_plane_percent": [0.0, 0.0], "principal_strains_in_the_plane_percent": [0.0, 0.0], "strain_along_the_growth_percent": -0.06, "mean_bonds_A": {"Sn–O": 2.06}, "mean_B_O_B_angles_degrees": {"in the plane": 158.3, "across the plane": 158.1}, "electronic_permittivity_r2scan": 3.98, "share_of_exact_exchange": 0.251, "orbitals_of_the_edges_r2scan": {"valence": {"O 2p": 0.992, "Sr 4p": 0.006}, "conduction": {"O 2s": 0.236, "O 2p": 0.208, "Sn 5s": 0.456, "Sr 4s": 0.007, "Sr 5s": 0.092}}, "gap_eV": {"r²SCAN": 2.631, "HSE06": 3.542, "dielectric-dependent hybrid": 4.276, "that hybrid with spin–orbit coupling": 4.281}, "structure_before_relaxing_A": {"symbols": ["O", "O", "O", "O", "O", "O", "O", "O", "O", "O", "O", "O", "Sn", "Sn", "Sn", "Sn", "Sr", "Sr", "Sr", "Sr"], "cell": [[5.723, 0.0, 0.0], [0.0, 5.723, 0.0], [0.0, 0.0, 8.094]], "positions": [[1.287675, 1.573825, -0.202339], [4.149175, 1.287675, 0.202339], [1.573825, 4.435325, -0.202339], [4.435325, 4.149175, 0.202339], [0.286166, 0.0, 2.0235], [2.575334, 2.8615, 2.0235], [1.287675, 1.573825, 4.249339], [4.149175, 1.287675, 3.844661], [1.573825, 4.435325, 4.249339], [4.435325, 4.149175, 3.844661], [-0.286166, 0.0, 6.0705], [3.147666, 2.8615, 6.0705], [0.0, 0.0, 0.0], [2.8615, 2.8615, 0.0], [0.0, 0.0, 4.047], [2.8615, 2.8615, 4.047], [2.8615, 0.0, 2.0235], [0.0, 2.8615, 2.0235], [2.8615, 0.0, 6.0705], [0.0, 2.8615, 6.0705]]}, "structure_after_relaxing_A": {"symbols": ["O", "O", "O", "O", "O", "O", "O", "O", "O", "O", "O", "O", "Sn", "Sn", "Sn", "Sn", "Sr", "Sr", "Sr", "Sr"], "cell": [[5.723, 0.0, 0.0], [0.0, 5.723, 0.0], [0.0, 0.0, 8.089537]], "positions": [[1.243903, 1.615774, 7.803698], [4.105403, 1.245726, 0.285839], [1.617597, 4.477274, 7.803698], [4.479097, 4.107226, 0.285839], [0.38416, 0.076092, 2.022384], [2.47734, 2.937592, 2.022384], [1.243903, 1.615774, 4.330608], [4.105403, 1.245726, 3.758929], [1.617597, 4.477274, 4.330608], [4.479097, 4.107226, 3.758929], [5.33884, -0.076092, 6.067153], [3.24566, 2.785408, 6.067153], [0.0, 0.0, -0.0], [2.8615, 2.8615, -0.0], [-0.0, 0.0, 4.044769], [2.8615, 2.8615, 4.044769], [2.892675, -0.151391, 2.022384], [-0.031175, 2.710109, 2.022384], [2.830325, 0.151391, 6.067153], [0.031175, 3.012891, 6.067153]]}}], "superlattice": {"thicknesses_A": {"Ba₀.₅Pb₀.₅TiO₃": 21.5, "SrSnO₃": 26.3}, "atoms_held": [1, 3, 6, 8, 11, 14, 17, 20, 23, 26, 29, 31, 34, 36, 39, 42, 45, 48, 51, 53, 56, 59, 63, 66, 70, 73, 76, 79, 82, 85, 89, 92, 95, 98, 102, 105, 108, 111, 115, 118], "structure_before_relaxing_A": {"symbols": ["O", "O", "O", "O", "O", "O", "O", "O", "O", "O", "O", "O", "O", "O", "O", "O", "O", "O", "O", "O", "O", "O", "O", "O", "O", "O", "O", "O", "O", "O", "O", "O", "O", "Ti", "Ti", "Ti", "Ti", "Ti", "Ti", "Ti", "Ti", "Ti", "Ti", "Ti", "Ba", "Ba", "Ba", "Pb", "Pb", "Pb", "Ba", "Ba", "Pb", "Pb", "Pb", "O", "O", "O", "O", "O", "O", "O", "O", "O", "O", "O", "O", "O", "O", "O", "O", "O", "O", "O", "O", "O", "O", "O", "O", "O", "O", "O", "O", "O", "O", "O", "O", "O", "O", "O", "O", "O", "O", "O", "Sn", "Sn", "Sn", "Sn", "Sn", "Sn", "Sn", "Sn", "Sn", "Sn", "Sn", "Sn", "Sn", "Sr", "Sr", "Sr", "Sr", "Sr", "Sr", "Sr", "Sr", "Sr", "Sr", "Sr", "Sr", "Sr"], "cell": [[5.723, 0.0, 0.0], [0.0, 5.723, 0.0], [0.0, 0.0, 47.774655]], "positions": [[1.421838, 1.439664, 47.774355], [1.421838, 1.439664, 7.81194], [1.421838, 1.439664, 15.62418], [4.301187, 1.439686, 7.812596], [4.301187, 1.439686, 15.624836], [1.421813, 4.283314, 47.774299], [1.421813, 4.283314, 7.811884], [1.421813, 4.283314, 15.624124], [4.301162, 4.283336, 7.81254], [4.301162, 4.283336, 15.62478], [0.000381, 5.722929, 1.95306], [0.000381, 5.722929, 9.7653], [0.000381, 5.722929, 17.57754], [2.8611, 2.861533, 1.95306], [2.8611, 2.861533, 9.7653], [2.8611, 2.861533, 17.57754], [1.421838, 1.439664, 3.90642], [1.421838, 1.439664, 11.71866], [1.421838, 1.439664, 19.5309], [4.301187, 1.439686, 3.905764], [4.301187, 1.439686, 11.718004], [4.301187, 1.439686, 19.530244], [1.421813, 4.283314, 3.906476], [1.421813, 4.283314, 11.718716], [1.421813, 4.283314, 19.530956], [4.301162, 4.283336, 3.90582], [4.301162, 4.283336, 11.71806], [4.301162, 4.283336, 19.5303], [5.722619, 7.1e-05, 5.85918], [5.722619, 7.1e-05, 13.67142], [2.8619, 2.861467, 5.85918], [2.8619, 2.861467, 13.67142], [2.8619, 2.861467, 21.48366], [0.0, 0.0, -0.0], [0.0, 0.0, 7.81224], [0.0, 0.0, 15.62448], [2.8615, 2.8615, 7.81224], [2.8615, 2.8615, 15.62448], [0.0, 0.0, 3.90612], [0.0, 0.0, 11.71836], [0.0, 0.0, 19.5306], [2.8615, 2.8615, 3.90612], [2.8615, 2.8615, 11.71836], [2.8615, 2.8615, 19.5306], [2.861426, 1.9e-05, 1.95306], [2.861426, 1.9e-05, 9.7653], [2.861426, 1.9e-05, 17.57754], [5.722689, 2.86156, 1.95306], [5.722689, 2.86156, 9.7653], [5.722689, 2.86156, 17.57754], [2.861574, 5.722981, 5.85918], [2.861574, 5.722981, 13.67142], [0.000311, 2.86144, 5.85918], [0.000311, 2.86144, 13.67142], [0.000311, 2.86144, 21.48366], [1.243903, 1.615774, 23.220205], [1.243903, 1.615774, 31.309742], [1.243903, 1.615774, 39.399279], [4.105403, 1.245726, 23.791883], [4.105403, 1.245726, 31.88142], [4.105403, 1.245726, 39.970957], [4.105403, 1.245726, 0.285839], [1.617597, 4.477274, 23.220205], [1.617597, 4.477274, 31.309742], [1.617597, 4.477274, 39.399279], [4.479097, 4.107226, 23.791883], [4.479097, 4.107226, 31.88142], [4.479097, 4.107226, 39.970957], [4.479097, 4.107226, 0.285839], [0.38416, 0.076092, 25.528428], [0.38416, 0.076092, 33.617965], [0.38416, 0.076092, 41.707502], [2.47734, 2.937592, 25.528428], [2.47734, 2.937592, 33.617965], [2.47734, 2.937592, 41.707502], [1.243903, 1.615774, 27.836652], [1.243903, 1.615774, 35.926189], [1.243903, 1.615774, 44.015726], [4.105403, 1.245726, 27.264973], [4.105403, 1.245726, 35.35451], [4.105403, 1.245726, 43.444047], [1.617597, 4.477274, 27.836652], [1.617597, 4.477274, 35.926189], [1.617597, 4.477274, 44.015726], [4.479097, 4.107226, 27.264973], [4.479097, 4.107226, 35.35451], [4.479097, 4.107226, 43.444047], [5.33884, 5.646908, 21.48366], [5.33884, 5.646908, 29.573197], [5.33884, 5.646908, 37.662734], [5.33884, 5.646908, 45.752271], [3.24566, 2.785408, 29.573197], [3.24566, 2.785408, 37.662734], [3.24566, 2.785408, 45.752271], [0.0, -0.0, 23.506044], [0.0, -0.0, 31.595581], [0.0, -0.0, 39.685118], [2.8615, 2.8615, 23.506044], [2.8615, 2.8615, 31.595581], [2.8615, 2.8615, 39.685118], [2.8615, 2.8615, -0.0], [0.0, -0.0, 27.550813], [0.0, -0.0, 35.64035], [0.0, -0.0, 43.729887], [2.8615, 2.8615, 27.550813], [2.8615, 2.8615, 35.64035], [2.8615, 2.8615, 43.729887], [2.892675, 5.571609, 25.528428], [2.892675, 5.571609, 33.617965], [2.892675, 5.571609, 41.707502], [5.691825, 2.710109, 25.528428], [5.691825, 2.710109, 33.617965], [5.691825, 2.710109, 41.707502], [2.830325, 0.151391, 21.48366], [2.830325, 0.151391, 29.573197], [2.830325, 0.151391, 37.662734], [2.830325, 0.151391, 45.752271], [0.031175, 3.012891, 29.573197], [0.031175, 3.012891, 37.662734], [0.031175, 3.012891, 45.752271]]}, "structure_after_relaxing_A": {"symbols": ["O", "O", "O", "O", "O", "O", "O", "O", "O", "O", "O", "O", "O", "O", "O", "O", "O", "O", "O", "O", "O", "O", "O", "O", "O", "O", "O", "O", "O", "O", "O", "O", "O", "Ti", "Ti", "Ti", "Ti", "Ti", "Ti", "Ti", "Ti", "Ti", "Ti", "Ti", "Ba", "Ba", "Ba", "Pb", "Pb", "Pb", "Ba", "Ba", "Pb", "Pb", "Pb", "O", "O", "O", "O", "O", "O", "O", "O", "O", "O", "O", "O", "O", "O", "O", "O", "O", "O", "O", "O", "O", "O", "O", "O", "O", "O", "O", "O", "O", "O", "O", "O", "O", "O", "O", "O", "O", "O", "O", "Sn", "Sn", "Sn", "Sn", "Sn", "Sn", "Sn", "Sn", "Sn", "Sn", "Sn", "Sn", "Sn", "Sr", "Sr", "Sr", "Sr", "Sr", "Sr", "Sr", "Sr", "Sr", "Sr", "Sr", "Sr", "Sr"], "cell": [[5.723, 0.0, 0.0], [0.0, 5.723, 0.0], [0.0, 0.0, 47.774655]], "positions": [[1.400148, 1.388279, 47.529503], [1.421838, 1.439664, 7.81194], [1.339651, 1.429294, 15.633327], [4.301187, 1.439686, 7.812596], [4.223343, 1.467277, 15.634246], [1.438292, 4.34677, 47.555226], [1.421813, 4.283314, 7.811884], [1.35808, 4.319474, 15.619592], [4.301162, 4.283336, 7.81254], [4.239613, 4.277578, 15.633361], [0.078509, 5.626687, 1.951451], [0.000381, 5.722929, 9.7653], [-0.003792, 5.758458, 17.589982], [2.790216, 2.827773, 1.975987], [2.8611, 2.861533, 9.7653], [2.70064, 2.870542, 17.586956], [1.425105, 1.385131, 3.948159], [1.421838, 1.439664, 11.71866], [1.347868, 1.420188, 19.607565], [4.317178, 1.368789, 3.890681], [4.301187, 1.439686, 11.718004], [4.224905, 1.463468, 19.492799], [1.454506, 4.226143, 3.936315], [1.421813, 4.283314, 11.718716], [1.387718, 4.362203, 19.623444], [4.278703, 4.202069, 3.859131], [4.301162, 4.283336, 11.71806], [4.22594, 4.318776, 19.520937], [5.705971, -0.107215, 5.859105], [5.722619, 7.1e-05, 13.67142], [2.899292, 2.86299, 5.870609], [2.8619, 2.861467, 13.67142], [2.868352, 2.815792, 21.460036], [-0.027927, 0.075665, -0.110549], [0.0, 0.0, 7.81224], [0.119675, -0.033767, 15.643743], [2.8615, 2.8615, 7.81224], [3.033003, 2.860408, 15.626318], [0.00716, 0.217462, 3.886266], [0.0, 0.0, 11.71836], [0.104698, -0.042094, 19.56697], [2.818736, 2.981223, 3.911247], [2.8615, 2.8615, 11.71836], [3.086978, 2.87356, 19.551428], [2.848194, 0.048387, 1.925992], [2.861426, 1.9e-05, 9.7653], [2.920767, -0.001177, 17.592508], [5.650106, 3.188089, 2.006145], [5.722689, 2.86156, 9.7653], [6.008235, 2.742235, 17.556566], [2.862133, 5.767953, 5.868407], [2.861574, 5.722981, 13.67142], [-0.049768, 3.068804, 5.897507], [0.000311, 2.86144, 13.67142], [0.262491, 2.780089, 21.410573], [1.219928, 1.632056, 23.336172], [1.243903, 1.615774, 31.309742], [1.242049, 1.613612, 39.395204], [4.077679, 1.200909, 23.709874], [4.105403, 1.245726, 31.88142], [4.102062, 1.239294, 39.966859], [4.318627, 1.365273, -0.002072], [1.675811, 4.516876, 23.301088], [1.617597, 4.477274, 31.309742], [1.618896, 4.475382, 39.400485], [4.476452, 4.099189, 23.767112], [4.479097, 4.107226, 31.88142], [4.480047, 4.101062, 39.970012], [4.373083, 4.281785, 0.067206], [0.35113, 0.059166, 25.537498], [0.38416, 0.076092, 33.617965], [0.372148, 0.075064, 41.698549], [2.510891, 2.917402, 25.541444], [2.47734, 2.937592, 33.617965], [2.485326, 2.922559, 41.695981], [1.242842, 1.613565, 27.832092], [1.243903, 1.615774, 35.926189], [1.207648, 1.632962, 43.990558], [4.103534, 1.23576, 27.277088], [4.105403, 1.245726, 35.35451], [4.079338, 1.206621, 43.482702], [1.62329, 4.475528, 27.832013], [1.617597, 4.477274, 35.926189], [1.638537, 4.492482, 43.967632], [4.488565, 4.094014, 27.280639], [4.479097, 4.107226, 35.35451], [4.490136, 4.082893, 43.475799], [5.516507, 5.773419, 21.467386], [5.340803, 5.644291, 29.577585], [5.33884, 5.646908, 37.662734], [5.459379, 5.658759, 45.76473], [3.245848, 2.78153, 29.578496], [3.24566, 2.785408, 37.662734], [3.174243, 2.823895, 45.714323], [0.016191, -0.033723, 23.511582], [0.0, 0.0, 31.595581], [-0.001976, -0.002976, 39.680483], [2.876444, 2.850114, 23.523671], [2.8615, 2.8615, 31.595581], [2.862172, 2.856644, 39.677951], [2.859792, 2.879327, -0.058376], [-0.00225, -0.005799, 27.558304], [0.0, 0.0, 35.64035], [0.007675, -0.013686, 43.718556], [2.868217, 2.856667, 27.560181], [2.8615, 2.8615, 35.64035], [2.845273, 2.842777, 43.709572], [2.884673, 5.57387, 25.526501], [2.892675, 5.571609, 33.617965], [2.889405, 5.560491, 41.705065], [5.7065, 2.707537, 25.529508], [5.691825, 2.710109, 33.617965], [5.690864, 2.703386, 41.712085], [2.934433, 0.041423, 21.450854], [2.831326, 0.148641, 29.574117], [2.830325, 0.151391, 37.662734], [2.859842, 0.06385, 45.760118], [0.031969, 3.009814, 29.573095], [0.031175, 3.012891, 37.662734], [0.003962, 2.966029, 45.808882]]}}, "run_times": ["r²SCAN relaxation of a strained layer in the DFT code, 4 runs (20 atoms): 24 to 43 s each on 16 vCPUs (AMD EPYC, Intel Xeon).", "r²SCAN bands and permittivity of a strained layer in the DFT code, 2 runs (20 atoms): 63 to 157 s each on 16 vCPUs (AMD EPYC, Intel Xeon).", "r²SCAN, HSE06, dielectric-dependent hybrid and spin–orbit levels of a strained layer in the DFT code, 2 runs (20 atoms): 155 to 184 s each on 16 vCPUs (AMD EPYC, Intel Xeon).", "r²SCAN relaxation of the superlattice (120 atoms): 352 s on 16 vCPUs (Intel Xeon)."]}